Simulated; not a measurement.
{"material": "Nb(110) on CdF₂(111) (fluorite structure)", "family": "metal films on ceramics with which they would react", "design": {"metal": "Nb(110)", "substrate": "CdF2(111)"}, "interface": "Nb(110) on CdF₂(111) (fluorite structure)", "metal_structure": "bcc", "model": "A clean film on a clean face, at 0 K. It is strained to a common cell with at least six of its atoms to a layer, and never to a smaller one or a multiple of that, even where the two lattices match, so it usually meets the face at many different sites. The work of adhesion is the work to part them, or twice the metal's surface energy if that is less. The contact angle follows from it by the Young–Dupré equation.", "method": "r²SCAN+rVV10 with PAW at 450 eV, in the DFT code. The learned potential PET-MAD searched for the face's reconstruction and the film's placing, and DFT relaxed the lowest that it found, with the ceramic's lower half held and the film's outer layers rigid. There is no dipole correction. Each material's crystal and surface energy, and an insulator's band edges, were calculated once beforehand, and aren't among this design's timed runs.", "check_against_measurements": {"summary": "This method failed its check. On 45 pairs that would react, changes in the work of adhesion were 1.3 J/m² from those of liquid drops, mostly read at second hand, where 0.45 was allowed and predicting none gives 0.94. Under half of the large changes had the right sign. The drops' works were divided by 0.78, for temperature. A real drop lies on the products of its reaction, while this film lies on the unreacted crystal. The angle was not scored, and the height and any barrier are unchecked.", "properties": {}}, "warnings": ["A barrier below about 1 eV may be no barrier at all, since r²SCAN's Fermi level stops near its own conduction edge, which lies up to 0.8 eV below HSE06's."], "caution": "Some of these results are doubtful; see the notes after them.", "work_of_adhesion_J_per_m2": 2.14, "work_to_part_J_per_m2": 2.14, "work_to_part_before_sides_relax_J_per_m2": 5.25, "work_to_part_by_PET_MAD_J_per_m2": 1.82, "given_back_as_sides_relax_J_per_m2": {"film": 0.06, "ceramic": 3.05}, "contact_angle_degrees": 98, "metal_surface_energy_J_per_m2": 2.48, "ceramic_surface_energy_mean_of_both_faces_J_per_m2": 0.61, "first_layer_above_highest_ceramic_atom_angstrom": 1.37, "first_layer_to_nearest_ceramic_atom": {"Nb–F": {"least_angstrom": 2.17, "mean_angstrom": 2.26, "film_atoms": 8, "film_atoms_near_the_least": 8, "near_means_within_angstrom": 0.35}, "Nb–Cd": {"least_angstrom": 2.98, "mean_angstrom": 3.27, "film_atoms": 8, "film_atoms_near_the_least": 4, "near_means_within_angstrom": 0.35}}, "in_the_top_angstrom_of_a_cell_of_the_bare_face": "1 F and 1 Cd", "area_angstrom2": 62.3, "film_principal_strains": [0.0174, -0.0032], "angle_as_laid_between_film_shortest_in_plane_bond_and_face_shortest_repeat_degrees": 25.3, "k_mesh": [4, 3, 1], "electron_barrier_with_HSE06_edges_eV": -0.01, "ceramic_HSE06_gap_on_its_mesh_eV": 5.28, "barrier_range_over_the_middle_atoms_eV": 1.27, "barrier_definition": "The bulk's HSE06 conduction edge, lined up on the electrostatic potential at the slab's middle atoms, less the slab's r²SCAN+rVV10 Fermi level. The range is the span of those atoms' line-ups. That span is between single sites of a thin, relaxed slab, and isn't the mean's error. In 173 test designs the innermost atoms alone moved the mean by at most about 0.25 eV.", "bulk_HSE06_and_r2SCAN_edges_seconds_on_16_CPUs": 9, "crystals": ["CdF₂ is indexed in Fm-3m, with a = 5.364 Å, as DFT relaxed it. It started from the Crystallography Open Database's entry 9009006, which PET-MAD relaxed first."], "structure_relaxed_by_PET_MAD": {"cell_angstrom": [[5.69, 3.285, 0.0], [-1.897, 9.855, 0.0], [0.0, 0.0, 28.131]], "elements": ["F", "F", "F", "F", "F", "Cd", "Cd", "Cd", "Cd", "Cd", "F", "F", "F", "F", "F", "F", "F", "F", "F", "F", "Cd", "Cd", "Cd", "Cd", "Cd", "F", "F", "F", "F", "F", "F", "F", "F", "F", "F", "Cd", "Cd", "Cd", "Cd", "Cd", "F", "F", "F", "F", "F", "Nb", "Nb", "Nb", "Nb", "Nb", "Nb", "Nb", "Nb", "Nb", "Nb", "Nb", "Nb", "Nb", "Nb", "Nb", "Nb", "Nb", "Nb", "Nb", "Nb", "Nb", "Nb", "Nb", "Nb", "Nb", "Nb", "Nb", "Nb", "Nb", "Nb", "Nb", "Nb"], "positions_angstrom": [[3.791, 8.758, 5.5], [-0.002, 8.758, 5.5], [1.894, 12.043, 5.5], [-0.002, 2.188, 5.5], [1.894, 5.473, 5.5], [1.894, 7.662, 6.283], [3.791, 10.948, 6.283], [-0.002, 10.948, 6.283], [3.791, 4.377, 6.283], [-0.002, 4.377, 6.283], [-0.002, 6.568, 7.06], [1.894, 9.853, 7.06], [3.791, 13.138, 7.06], [1.894, 3.282, 7.06], [3.791, 6.568, 7.06], [1.896, 7.664, 8.609], [3.792, 10.949, 8.609], [-0.001, 10.949, 8.609], [3.792, 4.379, 8.609], [-0.001, 4.379, 8.609], [-0.0, 6.57, 9.387], [1.897, 9.855, 9.387], [0.0, 0.0, 9.387], [1.897, 3.285, 9.387], [3.793, 6.57, 9.387], [3.794, 8.768, 10.377], [0.018, 8.744, 10.134], [1.862, 12.044, 10.247], [0.033, 2.105, 10.385], [1.891, 5.521, 10.13], [0.067, 6.614, 11.861], [1.812, 9.948, 11.88], [3.735, 12.889, 11.828], [1.916, 3.43, 11.754], [3.841, 6.537, 11.847], [3.772, 8.714, 12.804], [0.011, 8.781, 12.313], [1.73, 12.155, 12.89], [0.223, 1.943, 12.702], [1.956, 5.547, 12.322], [1.01, 6.962, 14.312], [4.309, 11.615, 14.141], [0.998, 9.62, 14.293], [3.359, 5.676, 14.269], [0.919, 4.443, 14.082], [3.163, 12.811, 15.645], [3.388, 15.584, 15.574], [3.589, 18.571, 15.65], [3.857, 21.447, 15.78], [5.948, 14.524, 15.612], [6.297, 17.198, 15.61], [0.845, 17.044, 15.719], [1.066, 19.706, 15.568], [1.721, 12.028, 17.902], [1.986, 14.873, 17.91], [2.232, 17.772, 17.956], [2.438, 20.634, 17.963], [4.572, 13.675, 17.942], [4.834, 16.521, 17.904], [5.068, 19.405, 17.92], [5.32, 22.291, 17.956], [3.166, 12.848, 20.3], [3.403, 15.723, 20.3], [3.64, 18.597, 20.3], [3.877, 21.472, 20.3], [6.01, 14.491, 20.3], [6.248, 17.365, 20.3], [0.795, 16.955, 20.3], [1.032, 19.829, 20.3], [1.743, 12.027, 22.631], [1.98, 14.902, 22.631], [2.217, 17.776, 22.631], [2.454, 20.65, 22.631], [4.588, 13.67, 22.631], [4.825, 16.544, 22.631], [5.062, 19.418, 22.631], [5.299, 22.293, 22.631]]}, "structure_relaxed_by_DFT": {"cell_angstrom": [[5.69, 3.285, 0.0], [-1.897, 9.855, 0.0], [0.0, 0.0, 28.131]], "elements": ["F", "F", "F", "F", "F", "Cd", "Cd", "Cd", "Cd", "Cd", "F", "F", "F", "F", "F", "F", "F", "F", "F", "F", "Cd", "Cd", "Cd", "Cd", "Cd", "F", "F", "F", "F", "F", "F", "F", "F", "F", "F", "Cd", "Cd", "Cd", "Cd", "Cd", "F", "F", "F", "F", "F", "Nb", "Nb", "Nb", "Nb", "Nb", "Nb", "Nb", "Nb", "Nb", "Nb", "Nb", "Nb", "Nb", "Nb", "Nb", "Nb", "Nb", "Nb", "Nb", "Nb", "Nb", "Nb", "Nb", "Nb", "Nb", "Nb", "Nb", "Nb", "Nb", "Nb", "Nb", "Nb"], "positions_angstrom": [[3.791, 8.758, 5.5], [-0.002, 8.758, 5.5], [1.894, 12.043, 5.5], [-0.002, 2.188, 5.5], [1.894, 5.473, 5.5], [1.894, 7.662, 6.283], [3.791, 10.948, 6.283], [-0.002, 10.948, 6.283], [3.791, 4.377, 6.283], [-0.002, 4.377, 6.283], [-0.002, 6.568, 7.06], [1.894, 9.853, 7.06], [3.791, 13.138, 7.06], [1.894, 3.282, 7.06], [3.791, 6.568, 7.06], [1.896, 7.664, 8.609], [3.792, 10.949, 8.609], [-0.001, 10.949, 8.609], [3.792, 4.379, 8.609], [-0.001, 4.379, 8.609], [0.0, 6.57, 9.387], [1.897, 9.855, 9.387], [0.0, 0.0, 9.387], [1.897, 3.285, 9.387], [3.793, 6.57, 9.387], [3.803, 8.762, 10.283], [0.02, 8.748, 10.082], [1.843, 12.046, 10.156], [0.048, 2.119, 10.304], [1.884, 5.515, 10.095], [0.037, 6.617, 11.807], [1.851, 9.942, 11.797], [3.719, 12.872, 11.727], [1.921, 3.424, 11.736], [3.838, 6.529, 11.771], [3.768, 8.692, 12.763], [0.01, 8.802, 12.274], [1.745, 12.166, 12.873], [0.255, 1.888, 12.676], [1.934, 5.548, 12.306], [1.021, 6.92, 14.222], [4.299, 11.557, 14.08], [1.012, 9.606, 14.199], [3.344, 5.642, 14.167], [0.875, 4.343, 14.049], [3.194, 12.822, 15.597], [3.444, 15.669, 15.523], [3.632, 18.594, 15.603], [3.892, 21.448, 15.698], [5.999, 14.503, 15.566], [6.315, 17.258, 15.582], [0.865, 16.988, 15.649], [1.073, 19.775, 15.52], [1.74, 12.049, 17.862], [1.998, 14.904, 17.86], [2.235, 17.797, 17.91], [2.442, 20.671, 17.904], [4.586, 13.694, 17.889], [4.84, 16.546, 17.854], [5.077, 19.424, 17.891], [5.318, 22.328, 17.896], [3.169, 12.869, 20.182], [3.406, 15.744, 20.182], [3.643, 18.618, 20.182], [3.88, 21.492, 20.182], [6.014, 14.512, 20.182], [6.251, 17.386, 20.182], [0.798, 16.975, 20.182], [1.035, 19.85, 20.182], [1.746, 12.048, 22.512], [1.984, 14.922, 22.512], [2.221, 17.797, 22.512], [2.458, 20.671, 22.512], [4.591, 13.69, 22.512], [4.828, 16.565, 22.512], [5.066, 19.439, 22.512], [5.303, 22.314, 22.512]]}, "notes_on_the_results": {"known_limit": "The size of a negative barrier is unsure. Such a value says only that this method finds no barrier, with r²SCAN+rVV10's Fermi level above even HSE06's bulk conduction edge. Electrons can then enter the ceramic and bend its bands over 1 to 3 nm, so the value depends on the depth at which it's read, which here is the middle of a thin slab. On TiO₂ and titanates, and less so on NaTaO₃ and WO₃, a negative value may come more from the line-up than from bending, as it depends on which atoms place the edge. Which atoms place the edge correctly wasn't established.", "warnings": ["The ceramic's top, from which the height is taken, is at its highest F, and 0.95 Å above the bare face's. Of the atoms in its outer 1 Å, 5 of 5 F have risen by 0.77 to 0.95 Å, 3 of 5 Cd have risen by 0.19 to 0.38 Å and 2 of 5 Cd have sunk by 0.18 to 0.22 Å.", "The ceramic itself would cleave for less than the work of adhesion, at 1.21 J/m².", "By PET-MAD's energies of known phases, these two would react, by 0.25 eV an atom. This is their contact before any new phase has grown."]}, "run_times": ["search of a film's placings with PET-MAD (77 atoms): 92 s on 16 vCPUs (Intel Xeon).", "r²SCAN+rVV10 relaxation of a slab, 6 runs (32 to 77 atoms): 41 to 1,863 s each on 16 vCPUs (AMD EPYC, Intel Xeon).", "r²SCAN+rVV10 levels of a slab (77 atoms): 46 s on 16 vCPUs (Intel Xeon)."]}